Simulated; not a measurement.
{"formula": "Ag6SeSCl2", "space_group": "P1", "property": "relaxed structure and formation energy", "method": {"name": "r²SCAN", "program": "dft", "known_error": "On compounds other than oxides and halides in our tests, it missed measured formation enthalpies by 0.06 eV per atom and volumes by 1.6% on average. Its competing phases and elements may have used any of our builds. Put on one zero, their energies agreed within 0.13 meV per atom in nine of ten, but about one magnetic run in fifty ended in another state."}, "notes": ["The hull is built from a list of measured and predicted phases of these elements, in the same method. Most of those were relaxed by a learned potential and then loosely by DFT, which in a few left the potential's cell as it was.", "In our tests the cohesive energies of 22 transition metals missed by 0.4 eV per atom on average, and a compound carries its elements' errors in proportion.", "A label such as Ag1 counts that element's sites, in the structure's order.", "The formation energy is relative to fcc Ag, trigonal Se, orthorhombic S₈ and Cl₂ molecules.", "Our list of phases has no other structure of this formula, so none was compared.", "r²SCAN puts Cu's and Ag's filled d levels too high, so such a compound's gap is typically 0.6 to 1.1 eV too narrow, and can close."], "values": {"formation_energy_eV_per_atom": -0.321, "energy_above_hull_meV_per_atom": 20, "cohesive_energy_eV_per_atom": 2.85, "band_gap_eV": 0.96, "gap_is_direct": false, "least_direct_gap_eV": 1.46, "density_g_per_cm3": 6.39, "volume_Å3_per_atom": 21.54, "magnetic_order": "none", "dimensions_of_bonding": 3, "is_polar": true, "nearest_neighbours_Å": {"Ag–S": 2.46, "Ag–Cl": 2.55, "Ag–Se": 2.58}, "neighbours": {"Ag1 and Ag3": "1 S at 2.46 to 2.49 Å, 1 Se at 2.58 to 2.60 Å, 4 Ag at 2.84 to 3.20 Å and 2 Cl at 2.90 to 3.31 Å [more Cl from 3.51 Å]", "Ag2": "1 S at 2.51 Å, 1 Se at 2.60 Å, 4 Ag at 2.87 to 3.20 Å and 2 Cl at 2.90 and 2.92 Å", "Ag4": "1 S at 2.55 Å, 2 Cl at 2.60 and 3.37 Å, 1 Se at 2.69 Å and 3 Ag (1 at 2.87, 1 at 2.94 and 1 at 2.96 Å) [AgSCl₂Se, with angles of 75 to 137°; 1 more Cl at 3.75 Å]", "Ag5": "1 S at 2.62 Å, 2 Cl at 2.67 and 2.80 Å, 1 Se at 2.70 Å and 2 Ag at 2.84 and 2.99 Å [AgSCl₂Se, with angles of 87 to 130°]", "Ag6": "2 Cl at 2.55 and 2.97 Å, 1 S at 2.58 Å, 1 Se at 2.74 Å and 3 Ag (1 at 2.96 and 2 at 3.00 Å) [AgCl₂SSe, with angles of 86 to 135°]", "Se": "6 Ag at 2.58 to 2.74 Å", "S": "6 Ag at 2.46 to 2.62 Å", "Cl1": "6 Ag at 2.60 to 3.31 Å", "Cl2": "6 Ag at 2.55 to 3.37 Å"}, "lowest_mixture_of_other_formulas": [{"formula": "Ag5S2Cl", "space_group": "Pna2_1", "share_of_atoms": 0.4, "formation_energy_eV_per_atom": -0.263, "structure_is_by_analogy": true}, {"formula": "Ag5Se2Cl", "space_group": "Pnma", "share_of_atoms": 0.4, "formation_energy_eV_per_atom": -0.269, "structure_is_by_analogy": true}, {"formula": "AgCl", "space_group": "Fm-3m", "share_of_atoms": 0.2, "formation_energy_eV_per_atom": -0.642, "structure_is_from": "the Materials Project"}], "energy_above_that_mixture_meV_per_atom": 20}, "structure": {"cell": {"a": 6.557, "b": 6.599, "c": 6.759, "alpha": 64.02, "beta": 60.9, "gamma": 60.89}, "sites": [["Ag", "1a", 0, 0, 0], ["Ag", "1a", -0.0041, 0.4703, 0.5655], ["Ag", "1a", 0.4055, 0.491, 0.0571], ["Ag", "1a", 0.5067, 0.6518, 0.5482], ["Ag", "1a", 0.5366, 0.9057, 0.876], ["Ag", "1a", 0.8885, 0.2427, 0.3445], ["Se", "1a", 0.212, 0.7883, 0.3096], ["S", "1a", 0.7095, 0.2337, 0.7813], ["Cl", "1a", 0.4797, 0.0869, 0.4593], ["Cl", "1a", 0.975, 0.5627, 0.9581]], "relaxed_in": "r²SCAN", "before_relaxation": {"source": "a calculated one from the Alexandria database", "space_group": "P1", "cell": {"a": 6.676, "b": 6.684, "c": 6.763, "alpha": 63.61, "beta": 61.54, "gamma": 60.61}, "sites": [["Ag", "1a", 0, 0, 0], ["Ag", "1a", 0.0001, 0.4603, 0.5717], ["Ag", "1a", 0.4048, 0.4951, 0.0573], ["Ag", "1a", 0.515, 0.6567, 0.5406], ["Ag", "1a", 0.5284, 0.9121, 0.8947], ["Ag", "1a", 0.885, 0.2392, 0.3483], ["Se", "1a", 0.206, 0.7848, 0.3183], ["S", "1a", 0.7046, 0.2378, 0.7842], ["Cl", "1a", 0.4781, 0.0855, 0.4675], ["Cl", "1a", 0.9685, 0.5648, 0.9635]]}}, "notes_on_the_results": {"notes": ["DFT reaches this structure both by itself and after a learned potential has taken the relaxation's first steps. No distortion of lower symmetry was looked for, except any that an order of spins or orbitals brings, so the crystal may be unstable against one.", "Through their 1 Se, 1 S and 2 Cl, Ag1 and Ag3 each share edges with 4 Ag, and corners with 12 Ag (Ag–Se/S/Cl–Ag 65 to 164°). Through their 1 Se, 1 S and 2 Cl, Ag2 and Ag4 to Ag6 each share edges with 2 Ag, and corners with 16 Ag (Ag–S/Cl/Se–Ag 65 to 164°).", "No moments survive from a start with parallel spins.", "The band gap is indirect, from a point near k = (0.3, 0.64, 0.54) to Γ. The least direct gap lies at Γ. Here k is in the reciprocal axes of the conventional cell."]}, "run_times": {"relaxation_and_ground_state": ["The learned potential PET-MAD, first guess at the structure, which DFT may not use (10 atoms): 12 s on 4 vCPUs (AMD EPYC).", "r²SCAN single point, 2 runs (10 atoms, 48 k-points, spin-polarised): 50 to 54 s each on 4 vCPUs (Intel Xeon).", "r²SCAN single point, 3 runs (10 atoms): from 18 s (210 k-points) to 25 s (6×6×6 k-mesh) on 16 vCPUs (Intel Xeon), summing to 66 s.", "r²SCAN relaxation, 2 runs (10 atoms): 17 s (48 k-points, 5 steps) and 45 s (5×5×5 k-mesh, 9 steps) on 16 vCPUs (Intel Xeon).", "r²SCAN single point with band energies, 2 runs (10 atoms, 120 k-points): 12 s (bands at 37 k-points) and 44 s (bands at 261 k-points) on 16 vCPUs (Intel Xeon).", "r²SCAN single point with band energies (10 atoms, 120 k-points, bands at 15 k-points): 49 s on 4 vCPUs (Intel Xeon).", "Together these used 60 vCPU-minutes."]}}